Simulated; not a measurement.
{"formula": "C9H12O8Zn", "space_group": "P-1", "property": "Bader charges", "method": {"name": "r²SCAN+rVV10, with Bader's analysis of the density", "program": "our DFT code", "known_error": "In our tests on over 100 crystals, our DFT code's and VASP's mean charges of an element differed by 0.01 e in the median, and by about 0.3 e at most, in perchlorates, where our DFT code's match a calculation with all the electrons."}, "notes": ["Sites are numbered by element in the order of the structure's list, and are given only where an element's atoms differ by 0.05 e or more.", "A Bader charge is not an oxidation state: in a salt it's usually smaller, and in an alloy it also counts how the atoms share the space.", "Our own script averages the atoms' charges, and gives any maximum of the density on a bond between two like atoms of a non-metal or metalloid to those atoms.", "The remaining notes are on the crystal's structure and ground state.", "The gap in r²SCAN+rVV10 is typically 20 to 30% too narrow, by our tests."], "values": {"mean_charges_e": {"Zn": 1.43, "H": 0.36, "C": 0.48, "O": -1.25}, "charges_of_unlike_sites_e": {"H1": 0.1, "H2": 0.65, "H3": 0.07, "H4": 0.1, "H5": 0.64, "H6": 0.08, "H7": 0.06, "H8": 0.64, "H9": 0.05, "H10": 0.63, "H11": 0.64, "H12": 0.63, "C1": 1.72, "C2": -0.02, "C3": -0.01, "C4": 1.71, "C5": -0.01, "C6": -0.02, "C7": -0.01, "C8": 0.52, "C9": 0.44, "O1": -1.29, "O2": -1.27, "O3": -1.25, "O4": -1.26, "O5": -1.29, "O6": -1.17, "O7": -1.25, "O8": -1.25}, "mean_basin_volumes_Å3": {"Zn": 9.9, "H": 4.1, "C": 8.6, "O": 16.3}}, "structure": {"cell": {"a": 7.483, "b": 8.412, "c": 9.613, "alpha": 112.22, "beta": 91.31, "gamma": 102.51}, "sites": [["Zn", "2i", 0.0944, 0.3952, 0.1149], ["H", "2i", 0.1284, 0.3673, 0.5445], ["H", "2i", 0.1784, 0.9045, 0.0086], ["H", "2i", 0.1715, 0.6925, 0.6141], ["H", "2i", 0.2321, 0.0051, 0.7324], ["H", "2i", 0.2625, 0.7446, 0.917], ["H", "2i", 0.3121, 0.9121, 0.2681], ["H", "2i", 0.3578, 0.5959, 0.5421], ["H", "2i", 0.3737, 0.6605, 0.2797], ["H", "2i", 0.404, 0.8128, 0.6884], ["H", "2i", 0.4507, 0.5116, 0.1579], ["H", "2i", 0.4327, 0.237, 0.0735], ["H", "2i", 0.454, 0.6739, 0.0272], ["C", "2i", 0.12, 0.306, 0.7981], ["C", "2i", 0.1752, 0.2504, 0.5321], ["C", "2i", 0.1802, 0.1984, 0.6525], ["C", "2i", 0.2214, 0.2056, 0.2651], ["C", "2i", 0.2259, 0.1485, 0.3942], ["C", "2i", 0.2334, 0.0439, 0.637], ["C", "2i", 0.2762, -0.0069, 0.3764], ["C", "2i", 0.278, 0.9399, 0.4973], ["C", "2i", 0.3132, 0.7185, 0.587], ["O", "2i", 0.0222, 0.4081, 0.7931], ["O", "2i", 0.1506, 0.7895, 0.9222], ["O", "2i", 0.1754, 0.35, 0.2911], ["O", "2i", 0.1704, 0.2846, 0.9149], ["O", "2i", 0.2648, 0.1129, 0.1397], ["O", "2i", 0.3244, 0.7839, 0.4692], ["O", "2i", 0.3692, 0.5929, 0.1711], ["O", "2i", 0.4568, 0.6736, 0.9253]], "relaxed_in": "r²SCAN+rVV10", "starting_structure": "a measured one from the Crystallography Open Database"}, "ground_state": {"method": "r²SCAN+rVV10", "program": "our DFT code", "energy_above_hull_meV_per_atom": 140, "magnetic_order": "none"}, "run_times": {"this_property": ["Our DFT code, r²SCAN+rVV10 single point with Bader charges (60 atoms, 80 k-points): 45 s on 16 vCPUs (AMD EPYC)."]}}